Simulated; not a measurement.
{"formula": "InVO(PO4)", "space_group": "P-1", "property": "relaxed structure and formation energy", "method": {"name": "r²SCAN+U (U = 1 eV on V)", "program": "dft", "known_error": "On oxides and halides with a U in our tests, it missed measured formation enthalpies by 0.03 eV per atom and volumes by 1% on average. Its competing phases and elements may have used any of our builds. Put on one zero, their energies agreed within 0.13 meV per atom in nine of ten, but about one magnetic run in fifty ended in another state."}, "notes": ["A learned potential took the relaxation's first steps, and DFT finished it. No distortion of lower symmetry was looked for, except any that an order of spins or orbitals brings, so the crystal may be unstable against one.", "The hull is built from a list of measured and predicted phases of these elements, in the same method. Most of those were relaxed by a learned potential and then loosely by DFT, which in a few left the potential's cell as it was.", "The energies of the metals with a U, and of O₂, F₂ and Cl₂, each have a shift that is fitted to measured formation enthalpies.", "A label such as O1 counts that element's sites, in the structure's order.", "Our list of phases has no other structure of this formula, so none was compared.", "Its gap is called direct or indirect in the zone of the magnetic cell, which is twice as large as the crystal's primitive cell and folds its bands.", "In our tests on oxides, the gap in r²SCAN with a U missed measured ones by 0.5 eV on average, and was about as often too wide as too narrow.", "r²SCAN+U can choose the wrong magnetic order, or give one to a crystal that really has none."], "caution": "Some of these results are doubtful; see the notes after them.", "structure": {"cell": {"a": 5.11, "b": 6.28, "c": 6.674, "alpha": 109.38, "beta": 108.75, "gamma": 95.45}, "sites": [["In", "2i", 0.0748, 0.2922, 0.0134], ["V", "2i", 0.3414, 0.8673, 0.7445], ["P", "2i", 0.3312, 0.3117, 0.5988], ["O", "2i", 0.0801, 0.2909, 0.3849], ["O", "2i", 0.2318, 0.1649, 0.7173], ["O", "2i", 0.2697, 0.9903, 0.0394], ["O", "2i", 0.4222, 0.7696, 0.4629], ["O", "2i", 0.4384, 0.5653, 0.7745]], "relaxed_in": "r²SCAN+U (U = 1 eV on V)", "before_relaxation": {"source": "a guess, made by putting other elements into another crystal's structure, and relaxing or resizing it with learned potentials", "space_group": "P-1", "cell": {"a": 5.105, "b": 6.25, "c": 6.711, "alpha": 109.65, "beta": 108.7, "gamma": 95.46}, "sites": [["In", "2i", 0.0744, 0.2924, 0.0145], ["V", "2i", 0.3414, 0.8668, 0.7431], ["P", "2i", 0.3299, 0.311, 0.5986], ["O", "2i", 0.0797, 0.291, 0.3862], ["O", "2i", 0.2313, 0.1644, 0.7164], ["O", "2i", 0.2709, 0.9896, 0.0392], ["O", "2i", 0.4229, 0.7688, 0.4626], ["O", "2i", 0.4372, 0.5661, 0.7746]]}}, "values": {"formation_energy_eV_per_atom": -2.38, "energy_above_hull_meV_per_atom": 0, "band_gap_eV": 1.58, "gap_is_direct": false, "least_direct_gap_eV": 1.67, "density_g_per_cm3": 4.93, "volume_Å3_per_atom": 11.65, "magnetic_order": "antiferromagnetic", "kind_of_order_is_decided_in_this_method": true, "net_moment_μB_per_formula_unit": 0.0, "dimensions_of_bonding": 3, "is_polar": false, "nearest_neighbours_Å": {"P–O": 1.53, "V–O": 1.95, "In–O": 2.23}, "neighbours": {"In": "5 O at 2.23 to 2.47 Å and 1 In at 2.83 Å", "V": "6 O at 1.95 to 2.06 Å [VO₆ octahedron, angles 81 to 100°]", "P": "4 O (1 at 1.53, 2 at 1.54 and 1 at 1.55 Å)", "O1, O2 and O5": "1 P at 1.54 to 1.55 Å, 1 V at 2.05 to 2.06 Å (P–O–V 129 to 132°) and 1 In at 2.30 to 2.47 Å", "O3": "2 V at 1.95 and 2.03 Å and 2 In at 2.23 and 2.25 Å", "O4": "1 P at 1.53 Å and 1 V at 1.96 Å (P–O–V 135°)"}, "shortest_distances_of_other_pairs_Å": {"V–V": 3.03, "In–V": 3.32}, "lowest_mixture_of_other_formulas": [{"formula": "In2O(PO4)", "space_group": "P-1", "share_of_atoms": 0.5, "formation_energy_eV_per_atom": -2.19, "structure_is_from": "the Materials Project"}, {"formula": "V2O(PO4)", "space_group": "I4_1/amd", "share_of_atoms": 0.5, "formation_energy_eV_per_atom": -2.524, "structure_is_from": "the Materials Project"}], "energy_above_that_mixture_meV_per_atom": -23}, "notes_on_the_results": {"notes": ["Through its 5 O, In shares edges with 1 In and 3 V, and corners with 1 V and 3 P. Through its 6 O, V shares edges with 3 In and 1 V, and corners with 1 In and 4 P. Through its 4 O, P shares corners with 3 In and 4 V.", "The formation energy is relative to tetragonal In, V's fitted energy, black P (measured enthalpies usually start from red P or else from white P, which lies higher) and O₂'s fitted energy.", "The relaxed crystal is itself among the listed phases, one built by analogy with a form of SnVPO₅.", "Occupations of the d shells' natural orbitals, out of 1 for each spin, with U = 1 eV on V: V, majority 0.99 × 2, 0.28, 0.20, 0.13 and minority 0.22, 0.18, 0.09, 0.06 × 2.", "The electrons with a U may settle in several states, and this is the lowest that a search found in this cell."]}, "run_times": {"relaxation_and_ground_state": ["The learned potential PET-OMat, first guess at the structure, which DFT may not use (16 atoms): 9 s on 4 vCPUs (Intel Xeon).", "r²SCAN+U single point, 5 runs (16 atoms, 48 k-points): from 9 s (light settings) to 28 s (spin-polarised) on 4 vCPUs (AMD EPYC), summing to 1.8 min.", "r²SCAN+U single point, 22 runs (spin-polarised): from 7 s (16 atoms, 60 k-points, light settings) to 59 s (32 atoms, 144 k-points) on 16 vCPUs (AMD EPYC), summing to 5.6 min.", "r²SCAN+U search for the lowest filling of the orbitals (16 atoms, 18 k-points, spin-polarised, light settings): 2.0 min on 4 vCPUs (AMD EPYC).", "r²SCAN+U search for the lowest filling of the orbitals (32 atoms, 12 k-points, spin-polarised, light settings): 19 s on 16 vCPUs (AMD EPYC).", "r²SCAN+U relaxation (16 atoms, 48 k-points, spin-polarised, 6 steps): 23 s on 16 vCPUs (AMD EPYC).", "r²SCAN+U single point with band energies, 3 runs (32 atoms, 144 k-points, spin-polarised): from 55 s (bands at 30 k-points) to 90 s (bands at 107 k-points) on 16 vCPUs (AMD EPYC), summing to 3.5 min.", "Together these used 2.9 vCPU-hours."]}}